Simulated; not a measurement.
{"formula": "HfFeIrIn", "space_group": "F-43m", "property": "plasma frequency and Fermi velocity", "method": {"name": "r²SCAN", "program": "The DFT code and BoltzTraP2 26.3.1", "known_error": "In our tests on 28 metals, its plasma frequencies missed the measured ones by 13% in the median and were mostly too high, most of all in the magnets Fe and FeSn, at 1.7 and 2.6 times the measured."}, "notes": ["BoltzTraP2 interpolated the bands from 520 irreducible k-points. The sums over the Fermi surface are at 300 K, without spin–orbit coupling, averaged over magnetic domains. The plasma frequency is Drude's, unscreened. All electrons are taken to have one mean free path λ, which isn't calculated. Correlations that make electrons heavier are left out.", "These are the figures of the magnetic order that is given, and can change much with that order.", "The remaining notes are on the crystal's structure and ground state.", "r²SCAN puts the magnetic metals Cr, Fe and Co too low in energy beside many of their compounds, so one that has been made can seem unstable, most of all where that element is among its competing phases.", "r²SCAN can give a metal moments that are too large, or that the real one lacks, and can choose the wrong order."], "values": {"plasma_frequency_eV": 1.8, "rms_fermi_velocity_1e5_m_per_s": 2.28, "resistivity_times_mean_free_path_1e-16_ohm_m2": 37.7}, "structure": {"cell": {"a": 6.421}, "sites": [["Hf", "4a", 0, 0, 0], ["Fe", "4c", 0.25, 0.25, 0.25], ["Ir", "4d", 0.75, 0.75, 0.75], ["In", "4b", 0.5, 0.5, 0.5]], "relaxed_in": "r²SCAN", "starting_structure": "a calculated one from the Open Quantum Materials Database"}, "ground_state": {"method": "r²SCAN", "program": "dft", "energy_above_hull_meV_per_atom": 135, "magnetic_order": "antiferromagnetic"}, "notes_on_the_results": {"notes": ["On their own k-mesh, these sums have 0.40 states per eV and atom at the Fermi level."]}, "run_times": {"this_property": ["r²SCAN single point with band energies, 8 runs (16 atoms, 864 k-points, spin-polarised): from 78 s (bands at 38 k-points) to 3.4 min (bands at 320 k-points) on 16 vCPUs (AMD EPYC), summing to 18 min.", "BoltzTraP2, band interpolation and Boltzmann transport, 4 runs (16 atoms): from 4 s (20 bands, 38 irreducible k-points) to 8 s (20 bands, 520 irreducible k-points) on 4 vCPUs, summing to 23 s.", "Together these used 4.8 vCPU-hours."]}}